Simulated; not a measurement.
{"formula": "PdGeTeO6", "space_group": "P-31c", "property": "band gap", "method": {"name": "HSE06, without phonons or spin–orbit coupling", "program": "dft", "known_error": "In our one test on a magnet of a 4d or 5d metal HSE06's gap was about 2 eV wider than the measured one, and in 44 magnetic insulators of 3d metals it missed by 0.7 eV on average."}, "notes": ["HSE06's band edges were sought on its k-mesh, at points where the ground state's bands lie at or near their edges, and where its own levels pointed to a narrower gap. So a place that symmetry doesn't fix is usually taken from those bands, and is only rough.", "Excitations within a partly filled d shell can absorb light far below this gap.", "Spin–orbit coupling, which is left out, may change this gap.", "Coordinates of k are in the reciprocal axes of the conventional cell.", "The remaining notes are on the crystal's structure and ground state.", "r²SCAN can choose the wrong magnetic order, or give one to a crystal that really has none."], "values": {"band_gap_eV": 3.38, "gap_type": "indirect", "valence_top_at": "near k = (0.11, 0.11, 0.3)", "conduction_bottom_at": "near k = (0.32, −0.15, 0.39)", "least_direct_gap_eV": 3.45, "least_direct_gap_at": "near k = (0.17, 0.12, 0.4)", "band_gap_with_spin_orbit_eV": null}, "structure": {"cell": {"a": 5.045, "c": 9.335}, "sites": [["Pd", "2b", 0, 0, 0], ["Ge", "2c", "1/3", "2/3", 0.25], ["Te", "2d", "2/3", "1/3", 0.25], ["O", "12i", 0.0051, 0.3689, 0.1381]], "relaxed_in": "r²SCAN", "starting_structure": "a calculated one from the Alexandria database"}, "ground_state": {"method": "r²SCAN", "program": "dft", "energy_above_hull_meV_per_atom": 30, "band_gap_eV": 1.89, "band_gap_with_spin_orbit_eV": 1.85, "magnetic_order": "antiferromagnetic"}, "notes_on_the_results": {"notes": ["At their nearest, the two edges' k-points lie 0.24 Å⁻¹ apart.", "HSE06 with spin–orbit coupling isn't set up here for magnets. The change that the coupling makes in r²SCAN would leave a gap of 3.34 eV, but what it does to this partly filled shell there needn't hold in HSE06."]}, "run_times": {"this_property": ["HSE06 single point with band energies (18 atoms, 48 k-points, bands at 5 k-points, spin-polarised): 59 s on 16 vCPUs (AMD EPYC)."]}}